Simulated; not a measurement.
{"formula": "Au3ZnSb2", "space_group": "I4/mmm", "property": "Bader charges", "method": {"name": "r²SCAN, with Bader's analysis of the density", "program": "our DFT code", "known_error": "In our tests on over 100 crystals, our DFT code's and VASP's mean charges of an element differed by 0.01 e in the median, and by about 0.3 e at most, in perchlorates, where our DFT code's match a calculation with all the electrons."}, "notes": ["A Bader charge is not an oxidation state: in a salt it's usually smaller, and in an alloy it also counts how the atoms share the space.", "Our own script averages the atoms' charges, and gives any maximum of the density on a bond between two like atoms of a non-metal or metalloid to those atoms.", "Electrons between the atoms, as in an electride, count as an atom's unless the density has a maximum there.", "The values leave out spin–orbit coupling."], "values": {"mean_charges_e": {"Au": -0.58, "Zn": 0.58, "Sb": 0.58}, "mean_basin_volumes_Å3": {"Au": 24.3, "Zn": 14.5, "Sb": 21.9}}, "structure": {"cell": {"a": 3.975, "c": 16.618}, "sites": [["Au", "2a", 0, 0, 0], ["Au", "4e", 0, 0, 0.3412], ["Zn", "2b", 0, 0, 0.5], ["Sb", "4e", 0, 0, 0.1623]], "relaxed_in": "r²SCAN", "starting_structure": "a calculated one from the Alexandria database"}, "ground_state": {"method": "r²SCAN", "program": "our DFT code", "energy_above_hull_meV_per_atom": 111, "magnetic_order": "none"}, "run_times": {"this_property": ["Our DFT code, r²SCAN single point with Bader charges (6 atoms, 675 k-points): 22 s on 4 vCPUs (Intel Xeon)."]}}